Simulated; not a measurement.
{"formula": "KLaP2S6", "space_group": "P2_1/c", "property": "orbital make-up of the electronic states", "method": {"name": "r²SCAN, with Löwdin's projections of the states", "program": "our DFT code", "known_error": "In our tests on 61 crystals, our DFT code and VASP agreed within 0.05 eV on a centre and 1 point on a share nine times in ten, but another choice of orbitals often changes a share by 10 to 60% of itself, and typically moves a centre by 0.1 eV, or by 0.3 for an early metal's d and 0.7 for a metal's p."}, "notes": ["Our DFT code projects the states on free atoms' orbitals, made orthogonal by Löwdin's method, and our own script averages over energy, so counts and shares are approximate.", "A shell's centre is the mean energy of the middle 80% of its filled states, over all its element's atoms, and its marks are the means around their 10% and 90% points. Its count includes its share of the bonds, so a formally empty shell has one too.", "Energies are from the valence-band top, and states are counted down to −12 eV, or −17 for K 3p, La 5d, P 3p and S 3p. A shell may have gaps between its marks, so its centre is a mean and needn't be a level. Weight in a distant band can pull a mark far out, and the centre too.", "The shares of the highest filled and the lowest empty state are means over any states that are degenerate with them. Those within 0.3 eV can differ, since a flatter band nearby can outweigh that state.", "The rest of the states lies in shells that aren't named, such as most elements' outer s, or in no orbital, as between the atoms. Most metals' empty p shells aren't projected on, so their neighbours' counts and shares take in part of that weight.", "The d shell of La is wide enough to take in part of the neighbours' states, so its weight in the filled states can be too high.", "The f shell of La is empty in the free atom, so its count is mixed in from other states, and its weight in the filled states depends much on the projection.", "r²SCAN puts the empty f levels of La too low, so their share of the lowest empty states can be too high.", "The remaining notes are on the crystal's structure and ground state.", "The gap in r²SCAN is typically 20 to 30% too narrow, by our tests."], "structure": {"cell": {"a": 12.103, "b": 7.608, "c": 11.451, "beta": 109.74}, "sites": [["K", "4e", 0.1293, 0.0949, 0.3736], ["La", "4e", 0.3505, 0.607, 0.5965], ["P", "4e", 0.2097, 0.6179, 0.2658], ["P", "4e", 0.3286, 0.1, 0.754], ["S", "4e", 0.1145, 0.5239, 0.3645], ["S", "4e", 0.1297, 0.7011, 0.0904], ["S", "4e", 0.2255, 0.2147, 0.1443], ["S", "4e", 0.323, 0.6932, 0.8604], ["S", "4e", 0.4099, 0.1833, 0.931], ["S", "4e", 0.4452, 0.5171, 0.1846]], "relaxed_in": "r²SCAN", "starting_structure": "a measured one from the Crystallography Open Database"}, "values": {"filled_shells": {"K 3p": {"electrons_per_atom": 6.0, "centre_eV": -12.45, "lower_mark_eV": -12.7, "upper_mark_eV": -12.2}, "La 5d": {"electrons_per_atom": 1.6, "centre_eV": null, "lower_mark_eV": null, "upper_mark_eV": -0.7}, "La 4f": {"electrons_per_atom": 0.2, "centre_eV": -1.12, "lower_mark_eV": -3.4, "upper_mark_eV": -0.2}, "P 3p": {"electrons_per_atom": 2.9, "centre_eV": null, "lower_mark_eV": null, "upper_mark_eV": -2.6}, "S 3p": {"electrons_per_atom": 4.6, "centre_eV": -1.94, "lower_mark_eV": -5.4, "upper_mark_eV": -0.4}}, "shares_within_0.3_eV_of_the_valence_band_top_percent": {"S 3p": 91, "P 3p": 2, "La 5d": 2, "La 4f": 1, "the rest": 4}, "shares_within_0.3_eV_of_the_conduction_band_bottom_percent": {"La 4f": 80, "La 5d": 6, "S 3p": 5, "P 3p": 3, "the rest": 6}, "shares_of_the_highest_filled_state_percent": {"S 3p": 90, "P 3p": 3, "La 5d": 2, "La 4f": 1, "the rest": 4}, "shares_of_the_lowest_empty_state_percent": {"La 4f": 45, "S 3p": 16, "La 5d": 16, "P 3p": 6, "the rest": 17}}, "ground_state": {"method": "r²SCAN", "program": "our DFT code", "energy_above_hull_meV_per_atom": 0, "magnetic_order": "none"}, "notes_on_the_results": {"notes": ["Part of La 5d lies far down, among the s bands, which pull its lower mark down to −11.3 eV, and can pull its centre too, which comes out at −2.97 eV, so neither is given as a value.", "Part of P 3p lies far down, among the s bands, which pull its lower mark down to −12.7 eV, and can pull its centre too, which comes out at −6.83 eV, so neither is given as a value.", "The highest energy at which K 3p holds most of the states is −12.40 eV, with no empty range between that and the next filled states."]}, "run_times": {"this_property": ["Our DFT code, r²SCAN single point with density of states (40 atoms, 36 k-points, 240-point k-mesh for the density of states): 2.8 min on 16 vCPUs (AMD EPYC)."]}}